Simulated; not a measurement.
{"formula": "CdIn2S4", "space_group": "Fd-3m", "property": "relaxed structure and ground state", "method": {"name": "revPBE", "program": "dft", "in_general": "The crystal is relaxed with density functional theory in a plane-wave PAW code, using revPBE, a GGA functional, with spin. DFT starts from a learned potential's guess (PET-MAD or PET-OMat) where that lies near the starting structure, and from the starting structure too where the guess goes far. A few collinear magnetic orders are tried wherever a moment survives, and the relaxation keeps the starting symmetry unless such an order lowers it. All this is at 0 K, for perfectly ordered crystals, without zero-point energy, spin–orbit coupling, a Hubbard U or long-range dispersion forces.", "caveats": ["It is calculated as a normal spinel, with all the Cd on the tetrahedral sites. Real samples can be partly inverted."]}, "values": {"volume_Å3_per_atom": 24.45, "density_g_per_cm3": 4.56, "formation_energy_eV_per_atom": -0.563, "band_gap_eV": 1.02, "least_direct_gap_eV": 1.11, "magnetic_order": "none"}, "structure": {"origin_choice": 2, "cell": {"a": 11.105}, "sites": [["Cd", "8a", 0.125, 0.125, 0.125], ["In", "16d", 0.5, 0.5, 0.5], ["S", "32e", 0.2599, 0.2599, 0.2599]], "relaxed_in": "revPBE", "starting_structure": "a measured one from the Crystallography Open Database", "before_relaxation": {"space_group": "Fd-3m", "origin_choice": 2, "cell": {"a": 10.797}, "sites": [["Cd", "8a", 0.125, 0.125, 0.125], ["In", "16d", 0.5, 0.5, 0.5], ["S", "32e", 0.261, 0.261, 0.261]]}}, "measured": ["Measured at an unlisted temperature: a = 10.797 Å (Hahn and Klingler, Zeitschrift für anorganische und allgemeine Chemie, 1950; COD 9012323). The relaxed volume is 8.8% larger. In the measured cell, the relaxed fractional coordinates put every atom within 0.03 Å of its measured place."], "notes_on_the_results": {"notes": ["Relaxed CdIn₂S₄: space group Fd-3m, 14 atoms in the primitive cell, 24.45 Å³ per atom, 4.56 g/cm³", "Neighbours: Cd has 4 S at 2.59 Å [CdS₄ tetrahedron]. In has 6 S at 2.67 Å [InS₆ octahedron, angles 85 to 95°]. S has 1 Cd at 2.59 Å and 3 In at 2.67 Å. The shortest In–In distance is 3.93 Å.", "Formation energy: −0.563 eV per atom, from hcp Cd (space group P6_3/mmc), tetragonal In (space group I4/mmm) and orthorhombic S₈ (space group Fddd).", "Magnetism: no moments survive from a start with parallel spins.", "Band gap (revPBE): 1.02 eV, indirect, from a point near k = (0.61, 0.61, 0) to Γ. The least direct gap is 1.11 eV, at Γ. Here k is in the reciprocal axes of the conventional cell."]}, "run_times": {"this_calculation": ["revPBE single point, 2 runs (14 atoms): 3 s (5×5×5 k-mesh) and 5 s (3×3×3 k-mesh, spin-polarised) on 4 vCPUs (AMD EPYC).", "revPBE relaxation (14 atoms, 3×3×3 k-mesh, 5 steps): 8 s on 4 vCPUs (AMD EPYC).", "revPBE single point with band energies, 2 runs (14 atoms, 3×3×3 k-mesh): 3 s (bands at 9 k-points) and 8 s (bands at 21 k-points) on 4 vCPUs.", "Together these used 1.8 vCPU-minutes."]}}